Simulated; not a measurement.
{"formula": "CuAg2Zn6", "space_group": "Cmmm", "property": "optical response and colour of a metal", "method": {"name": "r²SCAN", "program": "dft", "known_error": "In our tests on 21 metals, its reflectance near 633 nm missed the measured one by 4 percentage points in the median, but by 19 to 28 in copper, TiN and AuAl₂, and in an earlier test by 38 in VN."}, "notes": ["The spectrum is that of independent particles, without local fields or spin–orbit coupling. The free electrons' damping isn't calculated, but taken as 0.1 eV. The transitions between bands are smeared by 0.1 eV, and their lifetimes, which would smooth peaks and dips, are left out.", "A reflectance is a flat surface's at normal incidence, and the colour is that of its mirror reflection in daylight. They and ε are means over polarisations. The film is free-standing and has that mean ε, and the sunlight is AM1.5G. The sphere is far smaller than the wavelength, and a value for a range is a mean over photon energy. The dip is the lowest clear local minimum from 390 to 750 nm, and its place is only rough.", "r²SCAN puts the filled d bands of Ag too high, so any transitions from them begin too low, in a true metal by some tenths of an eV.", "The lowest plasmon is taken as the first energy at which ε₁ rises through zero with an ε₂ under 2, or under 5 if that zero is sharp. The strongest peak of energy loss can lie far higher. Over 8 eV ε₁ often grazes zero, so the plasmon can be many eV wide, and another zero could have counted. Its energy hasn't been tested against measurement."], "structure": {"cell": {"a": 7.253, "b": 13.105, "c": 2.836}, "sites": [["Cu", "2a", 0, 0, 0], ["Ag", "4j", 0, 0.3175, 0.5], ["Zn", "4h", 0.3081, 0, 0.5], ["Zn", "8p", 0.1789, 0.1593, 0]], "relaxed_in": "r²SCAN", "starting_structure": "a calculated one from the Alexandria database"}, "values": {"unscreened_plasma_energy_of_free_electrons_eV": 7.63, "least_unscreened_plasma_energy_over_polarisations_eV": 7.11, "polarisation_of_plasmon_and_onset": "along b", "lowest_plasmon_eV": 11.06, "interband_onset_eV": null, "reflectance_percent": {"450 nm": 68, "550 nm": 67, "633 nm": 75, "650 nm": 76}, "permittivity_at_633_nm": {"ε1": -17, "ε2": 15}, "dip_in_reflectance": {"wavelength_nm": 520, "reflectance_percent": 66}, "interband_ε2": {"0.5 eV": 106, "0.75 eV": 61, "1 eV": 29, "1.25 eV": 20, "1.5 eV": 19, "2 eV": 14, "3 eV": 12, "5 eV": 2.9}, "plasmonic_quality_−ε1/ε2_at_633_nm": 1.1, "colour_CIELAB": {"L*": 86, "a*": 4, "b*": 1, "C*": 4}, "sunlight_absorbed_by_an_opaque_piece_percent": 20, "daylight_through_a_10_nm_film_percent": 24, "width_of_hyperbolic_range_eV": 0.0, "absorption_of_a_small_sphere_in_water_um2_per_um3": {"400 to 700 nm": 13, "700 to 1350 nm": 2.1}, "mean_interband_ε2_from_800_to_2500_nm": 40}, "ground_state": {"method": "r²SCAN", "program": "dft", "energy_above_hull_meV_per_atom": 76, "magnetic_order": "none"}, "notes_on_the_results": {"notes": ["The free electrons' plasma energy is 7.63 eV (7.8 along a, 8.0 along b and 7.1 along c). The plasmon is given for light polarised along b, where the crystal conducts best. With the transitions between bands, the lowest plasmon lies at 11.06 eV, where that polarisation's ε₁ rises through zero and ε₂, with the free electrons' part, is 1.3.", "For light polarised along b, the ε₂ of the transitions between bands is already over 1 at 0.3 eV, the lowest energy that is looked at, so no onset is given. A clear window, in which it stays under 1 just above the plasmon, is looked for only where the plasmon lies under 5 eV.", "At 633 nm, depending on the polarisation, it reflects 76% along a, 70% along b and 79% along c, a contrast of 9 points.", "The absorption of a small sphere of it in water has no strong, clear peak between 0.5 and 5 eV, but rises to 178 μm² per μm³ by 5 eV. The sphere's plasmon needs ε₁ near −3.5 and a small ε₂.", "The remaining notes are on the crystal's structure and ground state.", "The crystal's relaxation began in space group C2/m with 9 atoms in the primitive cell, and ended within 0.03 Å of the higher symmetry of space group Cmmm."]}, "run_times": {"this_property": ["r²SCAN single point with independent-particle optics (9 atoms, 432 k-points, 108-point k-mesh for the optics, 108 bands, k·p interpolation between the k-points): 2.9 min on 4 vCPUs (Intel Xeon)."]}}